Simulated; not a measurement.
{"formula": "WCl6", "space_group": "R-3", "property": "relaxed structure and ground state", "method": {"name": "r²SCAN", "program": "dft", "spin_orbit_shift_from": {"band gap": "r²SCAN+SOC", "formation energy": "r²SCAN+SOC"}, "in_general": "The crystal is relaxed with density functional theory in a plane-wave PAW code, using r²SCAN, a meta-GGA functional, with spin. DFT starts from a learned potential's guess (PET-MAD or PET-OMat) where that lies near the starting structure, and from the starting structure too where the guess goes far. A few collinear magnetic orders are tried wherever a moment survives, and the relaxation keeps the starting symmetry unless such an order lowers it. All this is at 0 K, for perfectly ordered crystals, without zero-point energy, spin–orbit coupling, a Hubbard U or long-range dispersion forces."}, "values": {"volume_Å3_per_atom": 27.62, "density_g_per_cm3": 3.41, "formation_energy_eV_per_atom": -1.056, "cohesive_energy_eV_per_atom": 3.31, "band_gap_eV": 1.93, "least_direct_gap_eV": 2.02, "formation_energy_with_spin_orbit_eV_per_atom": -1.049, "band_gap_with_spin_orbit_eV": 1.86, "magnetic_order": "none"}, "structure": {"cell": {"a": 6.255, "c": 17.117}, "sites": [["W", "3a", 0, 0, 0], ["Cl", "18f", 0.0058, 0.3023, 0.0774]], "relaxed_in": "r²SCAN", "starting_structure": "a measured one from the Crystallography Open Database", "before_relaxation": {"space_group": "R-3", "cell": {"a": 6.088, "c": 16.68}, "sites": [["W", "3a", 0, 0, 0], ["Cl", "18f", 0, 0.295, 0.08]]}}, "measured": ["Measured at an unlisted temperature: a = 6.088 Å and c = 16.680 Å (Recueil des Travaux Chimiques des Pays-Bas et de la Belgique 62, 197, 1943; COD 1537510). Cells that old were often given in kX units, and so may be 0.2% too short. The relaxed volume is 8.3% larger. In the measured cell, the relaxed fractional coordinates put every atom within 0.06 Å of its measured place."], "notes_on_the_results": {"notes": ["Relaxed WCl₆: space group R-3, 7 atoms in the primitive cell, 27.62 Å³ per atom, 3.41 g/cm³", "Neighbours: W has 6 Cl at 2.29 Å [WCl₆ octahedron]. Cl has 1 W at 2.29 Å.", "The strongest bonds, judged by their lengths, form separate WCl₆ groups, and the shortest contact between those is Cl–Cl at 3.63 Å.", "Formation energy: −1.056 eV per atom, from bcc W (space group Im-3m) and Cl₂ molecules.", "Cohesive energy: 3.31 eV per atom, from free atoms. The elements' own are W 7.97, Cl 1.30. The calculated values leave out spin–orbit coupling, which lowers the cohesive energy of this crystal by 0.09 eV per atom, to 3.22. That estimate combines the change in its formation energy with those in the elements' own cohesive energies.", "Magnetism: no moments survive from a start with parallel spins.", "Band gap (r²SCAN): 1.93 eV, indirect, from the zone-boundary point k = (0, 0.5, 1) to Γ. The least direct gap is 2.02 eV, at the zone-boundary point k = (0, 0.5, 1). Here k is in the reciprocal axes of the conventional cell.", "Band gap in r²SCAN, with spin–orbit coupling: 1.86 eV, against 1.93 eV without it. With it the least direct gap is 1.95 eV.", "In r²SCAN the coupling raises the formation energy by 0.007 eV per atom, to −1.049."]}, "run_times": {"this_calculation": ["r²SCAN single point, 2 runs (7 atoms): 4 s (50 k-points) and 5 s (4×4×4 k-mesh, spin-polarised) on 4 vCPUs (AMD EPYC).", "r²SCAN relaxation (7 atoms, 4×4×4 k-mesh, 7 steps): 7 s on 4 vCPUs (AMD EPYC).", "r²SCAN relaxation (7 atoms, 6×6×6 k-mesh, 2 steps): 7 s on 16 vCPUs (Intel Xeon).", "r²SCAN single point with band energies, 2 runs (7 atoms, 4×4×4 k-mesh): 5 s (bands at 26 k-points) and 8 s (bands at 68 k-points) on 4 vCPUs (AMD EPYC).", "r²SCAN+SOC single point with band energies (7 atoms, 50 k-points, bands at 8 k-points): 6 s on 4 vCPUs (AMD EPYC).", "Together these used 4.2 vCPU-minutes."]}}